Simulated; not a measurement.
{"formula": "C10H40Mn2N10S6Sn2", "space_group": "P-1", "property": "band gap", "method": {"name": "HSE06, without phonons or spin–orbit coupling, but for the values that name the coupling", "program": "dft", "known_error": "In our tests on eight chalcogenides of divalent manganese, HSE06 missed the measured gap by 0.3 eV on average, and was about 1 eV too narrow in the one oxide."}, "notes": ["Excitations within a partly filled d shell can absorb light far below this gap.", "That is with the moments along c, and is only an estimate, since a magnet's band edges may be other states in the two methods.", "Coordinates of k are in the reciprocal axes of the conventional cell.", "The remaining notes are on the crystal's structure and ground state.", "r²SCAN+rVV10 can choose the wrong magnetic order, or give one to a crystal that really has none."], "structure": {"cell": {"a": 8.962, "b": 9.592, "c": 10.294, "alpha": 115.36, "beta": 94.87, "gamma": 109.19}, "sites": [["N", "2i", 0.0423, 0.336, 0.3612], ["N", "2i", 0.1074, 0.6401, 0.2772], ["N", "2i", 0.2562, 0.218, 0.2011], ["N", "2i", 0.2802, 0.4096, 0.011], ["N", "2i", 0.388, 0.6099, 0.384], ["H", "2i", -0.0094, 0.608, 0.2885], ["H", "2i", 0.0284, 0.1531, 0.4327], ["H", "2i", 0.0354, 0.9261, 0.7622], ["H", "2i", 0.0755, 0.6739, 0.6519], ["H", "2i", 0.105, 0.429, 0.4683], ["H", "2i", 0.1106, 0.6783, 0.198], ["H", "2i", 0.1903, 0.7535, 0.5089], ["H", "2i", 0.2045, 0.1024, 0.1075], ["H", "2i", 0.2403, 0.0804, 0.3198], ["H", "2i", 0.2302, 0.9013, 0.4436], ["H", "2i", 0.2262, 0.4454, 0.9467], ["H", "2i", 0.2589, 0.2864, 0.9437], ["H", "2i", 0.3147, 0.303, 0.4302], ["H", "2i", 0.3793, 0.2615, 0.2108], ["H", "2i", 0.3798, 0.5979, 0.4776], ["H", "2i", 0.4382, 0.8068, 0.3318], ["H", "2i", 0.4819, 0.8775, 0.526], ["H", "2i", 0.4804, 0.6431, 0.1294], ["H", "2i", 0.4923, 0.597, 0.3605], ["H", "2i", 0.4881, 0.5264, 0.8645], ["Mn", "2i", 0.1537, 0.403, 0.193], ["Sn", "2i", 0.3334, 0.8153, 0.9225], ["C", "2i", 0.0544, 0.179, 0.3411], ["C", "2i", 0.2257, 0.1931, 0.3293], ["C", "2i", 0.2265, 0.7769, 0.419], ["C", "2i", 0.3963, 0.7781, 0.4179], ["C", "2i", 0.4583, 0.5102, 0.0627], ["S", "2i", 0.1045, 0.7817, 0.021], ["S", "2i", 0.3032, 0.5759, 0.7014], ["S", "2i", 0.4114, 0.0633, 0.8825]], "relaxed_in": "r²SCAN+rVV10", "starting_structure": "a measured one from the Crystallography Open Database"}, "values": {"band_gap_eV": 3.2, "gap_type": "direct", "valence_top_at": "zone-boundary point k = (0, 0.5, −0.5)", "conduction_bottom_at": "zone-boundary point k = (0, 0.5, −0.5)", "least_direct_gap_eV": 3.2, "band_gap_with_spin_orbit_eV": 3.2}, "ground_state": {"method": "r²SCAN+rVV10", "program": "dft", "energy_above_hull_meV_per_atom": 64, "band_gap_eV": 1.88, "band_gap_with_spin_orbit_eV": 1.88, "magnetic_order": "antiferromagnetic"}, "notes_on_the_results": {"notes": ["The valence bands are as high at the zone-boundary point k = (0.5, −0.5, 0), to within 0.01 eV.", "Spin–orbit coupling doesn't change the gap in r²SCAN+rVV10 on this structure, and so is taken not to change HSE06's."]}, "run_times": {"this_property": ["HSE06 single point with band energies (70 atoms, 12 k-points, bands at 7 k-points, spin-polarised): 2.6 min on 32 vCPUs (Intel Xeon)."]}}